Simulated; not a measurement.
{"material": "amorphous Fe₄₅Co₂₈B₁₅Ta₁₂", "nominal_atomic_percent": {"B": 15.0, "Co": 28.0, "Fe": 45.0, "Ta": 12.0}, "how_its_cells_were_made": "The learned potential PET-OMat-S 1.0 cooled 4 melts of about 100 atoms (starting temperature 3300 to 3900 K) at 91 to 110 K/ps, with its pressure corrected to DFT's, to 45% of their starting temperature, and then to 300 K in a few ps. VASP, in r²SCAN at one k-point, with collinear spin from a ferromagnetic start, then relaxed each glass's atoms and volume at 0 K. So fast a quench leaves more disorder than a real glass has, and the composition may really crystallise or unmix.", "cell": "Number 3 of 4. One cell's values scatter about the glass's.", "atoms_in_the_cell": {"B": 15, "Co": 27, "Fe": 44, "Ta": 12}, "structure": {"method": "A learned potential's quench, relaxed in r²SCAN by VASP.", "cubic_cell_side_angstrom": 10.347, "positions_angstrom": {"B": [[6.19, 8.99, 9.52], [10.34, 3.7, 5.59], [4.82, 8.58, 6.62], [1.91, 0.33, 5.21], [6.46, 2.66, 5.17], [10.09, 9.22, 1.53], [3.19, 1.36, 5.88], [0.95, 0.61, 9.22], [1.74, 2.29, 8.76], [4.79, 6.6, 9.35], [1.22, 1.24, 3.82], [1.96, 0.79, 2.24], [9.12, 6.64, 9.97], [5.94, 1.25, 1.15], [7.83, 3.11, 8.2]], "Co": [[0.13, 8.11, 10.14], [9.19, 5.51, 1.44], [5.63, 10.32, 3.01], [3.05, 0.65, 9.28], [9.84, 4.47, 7.41], [1.35, 1.81, 0.43], [2.37, 5.51, 2.09], [7.37, 4.99, 7.27], [4.5, 5.53, 0.77], [1.87, 9.02, 8.64], [1.97, 3.94, 7.17], [3.13, 5.54, 8.85], [4.39, 8.45, 8.65], [9.9, 7.37, 4.68], [5.59, 2.26, 3.34], [9.82, 2.76, 3.82], [8.66, 9.21, 5.82], [6.04, 2.7, 7.21], [6.98, 5.37, 1.03], [0.83, 4.01, 9.3], [0.33, 7.43, 2.27], [5.69, 3.35, 1.29], [7.63, 2.94, 0.09], [8.09, 6.38, 3.32], [3.94, 7.1, 2.73], [3.28, 9.9, 6.88], [6.95, 9.66, 1.17]], "Fe": [[9.56, 0.36, 0.16], [3.32, 1.08, 3.8], [4.27, 4.84, 6.89], [8.22, 8.61, 9.67], [1.04, 6.62, 8.4], [8.89, 5.22, 5.32], [5.22, 0.92, 5.5], [1.69, 2.91, 2.56], [6.15, 7.99, 3.06], [10.18, 0.85, 2.39], [4.77, 6.94, 5.04], [6.96, 8.85, 7.57], [8.31, 3.04, 6.03], [8.27, 7.66, 1.35], [3.08, 7.15, 6.8], [3.7, 9.11, 4.71], [1.59, 9.82, 0.69], [3.8, 1.5, 1.5], [5.28, 0.2, 7.89], [6.28, 9.23, 5.21], [2.04, 7.24, 4.12], [5.71, 6.73, 7.31], [1.8, 2.81, 5.07], [3.4, 9.34, 2.25], [4.29, 3.09, 5.22], [9.77, 2.15, 8.54], [6.95, 6.71, 9.38], [7.61, 1.1, 4.36], [7.56, 0.88, 6.76], [6.2, 4.79, 5.25], [5.57, 5.45, 3.01], [8.7, 4.74, 9.41], [5.09, 2.03, 9.7], [3.83, 3.77, 2.76], [5.49, 7.7, 0.77], [7.84, 1.39, 1.99], [3.09, 5.13, 4.69], [0.84, 5.73, 0.41], [1.14, 9.43, 3.47], [4.73, 10.05, 0.22], [7.36, 7.12, 5.37], [0.97, 5.81, 6.02], [1.49, 0.98, 7.23], [3.73, 2.28, 7.65]], "Ta": [[7.29, 0.78, 9.36], [0.35, 5.11, 3.46], [5.74, 4.4, 9.12], [9.84, 3.22, 1.1], [3.09, 3.55, 0.06], [2.83, 7.52, 0.24], [1.02, 8.65, 6.2], [9.99, 1.0, 5.55], [9.65, 9.83, 8.04], [8.99, 6.98, 7.49], [8.57, 9.21, 3.36], [7.73, 3.84, 3.17]]}}, "density": {"method": "The volume that VASP's r²SCAN gave after the learned potential's quench.", "known_error": "Against 31 measured amorphous metals it was 3% high on average, and its root-mean-square error in a change was 9%.", "g_per_cm3": 9.57}}